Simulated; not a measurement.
{"formula": "MgTi2O5", "space_group": "C2/c", "property": "lattice thermal conductivity", "of": {"temperature_K": 600}, "method": {"name": "the phonons' Boltzmann equation with three-phonon, four-phonon and isotope scattering, and wave-like tunnelling between branches, on forces from r²SCAN", "program": "The DFT code, phono3py 4.13 and FourPhonon 1.3, with our own scripts for the force constants", "known_error": "In our test of r²SCAN near 300 K on 7 crystals with such strongly damped phonons, it was typically a factor of 1.4 from the measured value, and mostly too low."}, "notes": ["The crystal is taken as perfectly ordered, and any mixing of its elements on one kind of site, as in a solid solution, would usually lower the conductivity, and greatly if their masses differ widely.", "The conductivity is a mean over directions, for the perfect lattice as it is at 0 K, whether or not that survives to this temperature.", "The force constants were fitted to the forces in 86 randomly displaced supercells, with Born charges found by perturbation theory with r²SCAN.", "The strongest bonds set the cubic forces' share, which says little of a loosely held atom.", "The carriers' medians are weighted by the heat that each mode carries, and that of the free path needn't be the product of the other two. These medians follow whichever modes still carry the heat, so more scattering can raise them.", "Branches are counted from the lowest at each wavevector.", "The phonons' mesh has 450 wavevectors, and a listed mode's share of the heat is that of all its equivalent wavevectors together. The modes nearest Γ also stand for the longer waves that the mesh misses, so their shares, and those of the lowest frequencies, depend on the mesh.", "Tunnelling between branches is in the conductivity, and is left out of the shares of the heat and of the medians.", "Wavevectors q are in the reciprocal axes of the conventional cell.", "The remaining notes are on the crystal's structure and ground state.", "In a wide-gap oxide of Ti, V, Nb, Ta, Mo or W, the gap in r²SCAN is typically 0 to 15% below the measured edge of absorption, by our tests."], "caution": "Some of these results are doubtful; see the notes after them.", "values": {"conductivity_W_per_m_K": 4.0, "conductivity_by_axis_W_per_m_K": {"a": 3.9, "b": 3.6, "c": 4.5}, "principal_conductivities_W_per_m_K": [3.6, 3.8, 4.5], "isotopically_pure_conductivity_W_per_m_K": 4.0, "conductivity_in_100_nm_grains_W_per_m_K": 3.5, "conductivity_by_axis_within_one_100_nm_grain_W_per_m_K": {"a": 3.3, "b": 3.2, "c": 4.0}, "frequency_below_which_heat_is_carried_in_100_nm_grains_cm-1": {"50%": 105, "90%": 347}, "percent_of_heat_by_the_lowest_three_branches_in_100_nm_grains": 67, "lattice_thermal_diffusivity_mm2_per_s": 1.1, "isochoric_heat_capacity_MJ_per_m3_K": 3.61, "heat_carriers": {"median_free_path_nm": 12, "median_speed_km_per_s": 4.2, "median_lifetime_ps": 2.2, "percent_of_heat_capacity_that_carries_half_the_heat": 0.61}, "frequency_below_which_heat_is_carried_cm-1": {"50%": 96, "90%": 312}, "percent_of_heat_by_frequency_cm-1": {"0 to 50": 18, "50 to 100": 33, "100 to 150": 21, "150 to 200": 8, "200 to 250": 4, "250 to 300": 4, "300 to 350": 3, "350 to 400": 2, "400 to 450": 1, "over 450": 5}, "percent_of_heat_by_branch": {"1": 24, "2": 28, "3": 21, "4": 2, "5": 2, "6": 2, "7 to 48": 21}, "modes_that_carry_the_most_heat": [{"branch": 1, "at": "q = (1/5, 0, 0)", "equivalent_wavevectors": 2, "frequency_cm-1": 31, "speed_km_per_s": 4.1, "lifetime_ps": 39, "percent_of_heat": 4.0}, {"branch": 3, "at": "q = (0, 1/9, 0)", "equivalent_wavevectors": 2, "frequency_cm-1": 64, "speed_km_per_s": 8.6, "lifetime_ps": 6.5, "percent_of_heat": 3.0}, {"branch": 3, "at": "q = (1/5, 1/9, 0)", "equivalent_wavevectors": 4, "frequency_cm-1": 88, "speed_km_per_s": 8.3, "lifetime_ps": 3.1, "percent_of_heat": 2.4}, {"branch": 2, "at": "q = (1/5, 0, 0)", "equivalent_wavevectors": 2, "frequency_cm-1": 33, "speed_km_per_s": 4.7, "lifetime_ps": 18, "percent_of_heat": 2.3}, {"branch": 3, "at": "q = (1/5, 0, 0)", "equivalent_wavevectors": 2, "frequency_cm-1": 63, "speed_km_per_s": 8.6, "lifetime_ps": 4.8, "percent_of_heat": 2.1}, {"branch": 3, "at": "q = (1/5, 0, −1/5)", "equivalent_wavevectors": 2, "frequency_cm-1": 91, "speed_km_per_s": 8.6, "lifetime_ps": 3.3, "percent_of_heat": 2.0}, {"branch": 2, "at": "q = (0, 1/9, 0)", "equivalent_wavevectors": 2, "frequency_cm-1": 35, "speed_km_per_s": 4.8, "lifetime_ps": 14, "percent_of_heat": 2.0}, {"branch": 2, "at": "q = (1/5, 0, −1/5)", "equivalent_wavevectors": 2, "frequency_cm-1": 45, "speed_km_per_s": 4.7, "lifetime_ps": 11, "percent_of_heat": 2.0}], "heat_capacity_weighted_anharmonic_linewidth_percent_of_frequency": 5.8, "cubic_forces_at_classical_thermal_displacements_percent_of_harmonic": 21, "four_phonon_percent_of_heat_carrying_phonons_scattering": 11, "tunnelling_percent_of_conductivity": 29}, "structure": {"cell": {"a": 10.004, "b": 5.124, "c": 7, "beta": 110.33}, "sites": [["Mg", "4a", 0, 0, 0], ["Ti", "8f", 0.1343, 0.4843, 0.2216], ["O", "4e", 0, 0.2171, 0.25], ["O", "8f", 0.0864, 0.3518, 0.9458], ["O", "8f", 0.1942, 0.173, 0.6638]], "relaxed_in": "r²SCAN", "starting_structure": "a calculated one from the Open Quantum Materials Database"}, "ground_state": {"method": "r²SCAN", "program": "dft", "energy_above_hull_meV_per_atom": 23, "magnetic_order": "none"}, "notes_on_the_results": {"notes": ["The direction of the lowest principal value lies along b.", "The conductivity would be 10% higher without four-phonon scattering, and unchanged in the relaxation-time approximation.", "Our own correction for the longest sound waves, which phono3py's mesh samples poorly, gives 11% of the conductivity.", "The grains' walls are taken to scatter every phonon. The conductivity in grains includes 1.1 W/(m K) of tunnelling, which was calculated again with the walls' scattering added to the modes' widths. The values by axis within one grain include tunnelling.", "Tunnelling isn't calculated again for the mean values without four-phonon scattering and with one isotope of each element, but is held at 1.1 W/(m K).", "By the fitted force constants, the lowest optical mode at Γ is 147 cm⁻¹, moving the atoms mostly along a, with 90% of its kinetic energy on Ti; and the lowest mode of the waves that double the cell, at the zone-boundary point q = (1, 0, 0), is 98 cm⁻¹, moving the atoms mostly along c, with 76% of its kinetic energy on Ti and 15% on O. A mode can be low because its atoms are heavy, so these shares needn't show which atom is held most loosely.", "At 600 K its phonons are strongly damped. Heat then also shifts their frequencies, which is left out, and can change the value by a third or more.", "A separate calculation of its harmonic spectrum, by frozen waves, found no imaginary mode at its own wavevectors.", "The remaining notes are on the crystal's structure and ground state.", "The crystal lies 23 meV per atom above another structure of this formula, one from the Materials Project in space group Cmcm."]}, "run_times": {"this_property": ["Drawing of randomly displaced supercells: 2 s on 4 vCPUs (AMD EPYC).", "r²SCAN single point, 32 runs: from 13 s (48 atoms, 6 k-points) to 23 s (64 atoms, 6 k-points) on 4 vCPUs (AMD EPYC), summing to 9.9 min.", "r²SCAN single point, 58 runs: from 7 s (64 atoms, 2×2×2 k-mesh) to 19 s (80 atoms, 2×2×2 k-mesh) on 16 vCPUs (AMD EPYC), summing to 10 min.", "r²SCAN DFPT permittivity and Born charges with their ground state (16 atoms, 72 k-points, further k-points of its own for the field's response): 12 s on 16 vCPUs (AMD EPYC).", "phono3py and FourPhonon, phonon Boltzmann transport with three-phonon scattering and randomly sampled four-phonon processes, after a fit of force constants to given forces (16 atoms, 450 three-phonon q-points): 6.6 min on 16 vCPUs (AMD EPYC).", "Together these used 5.3 vCPU-hours."]}}